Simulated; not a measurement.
{"formula": "MgPt5As", "space_group": "P4/mmm", "property": "relaxed structure and formation energy", "method": {"name": "r²SCAN", "program": "our DFT code", "known_error": "On alloys and other crystals with few anions or none in our tests, it missed measured formation enthalpies by 0.05 eV per atom and volumes by 1.5% on average."}, "notes": ["A learned potential took the relaxation's first steps, and DFT finished it. No distortion of lower symmetry was looked for, except any that an order of spins or orbitals brings, so the crystal may be unstable against one.", "The values with spin–orbit coupling rest on a further run, with no atom moved. All the others leave it out. In our tests on six compounds, our DFT code and VASP differed by 0.01 eV per atom on average in the coupling's effect on the formation energy.", "The hull is built from a list of measured and predicted phases of these elements, in the same method. Most of those were relaxed by a learned potential and then loosely by DFT, which in a few left the potential's cell as it was.", "In our tests the cohesive energies of 22 transition metals missed by 0.4 eV per atom on average, and a compound carries its elements' errors in proportion.", "The states at the Fermi level are averaged over about 0.1 eV.", "A label such as Pt1 counts that element's sites, in the structure's order.", "The formation energy is relative to hcp Mg, fcc Pt and black As (not its usual form).", "Our list of phases has no other structure of this formula, so none was compared."], "structure": {"cell": {"a": 3.948, "c": 7.126}, "sites": [["Mg", "1a", 0, 0, 0], ["Pt", "1c", 0.5, 0.5, 0], ["Pt", "4i", 0, 0.5, 0.2793], ["As", "1d", 0.5, 0.5, 0.5]], "relaxed_in": "r²SCAN", "before_relaxation": {"source": "a calculated one from the Materials Project", "space_group": "P4/mmm", "cell": {"a": 3.95, "c": 7.127}, "sites": [["Mg", "1a", 0, 0, 0], ["Pt", "1c", 0.5, 0.5, 0], ["Pt", "4i", 0, 0.5, 0.2791], ["As", "1d", 0.5, 0.5, 0.5]]}}, "values": {"formation_energy_eV_per_atom": -0.53, "energy_above_hull_meV_per_atom": 0, "cohesive_energy_eV_per_atom": 5.24, "band_gap_eV": 0.0, "states_at_fermi_level_per_eV_per_atom": 0.39, "unenhanced_sommerfeld_coefficient_mJ_per_K2_per_mol_of_atoms": 0.91, "density_g_per_cm3": 16.07, "volume_Å3_per_atom": 15.87, "magnetic_order": "none", "formation_energy_with_spin_orbit_eV_per_atom": -0.488, "band_gap_with_spin_orbit_eV": 0.0, "states_at_fermi_level_with_spin_orbit_per_eV_per_atom": 0.41, "dimensions_of_bonding": 3, "is_polar": false, "nearest_neighbours_Å": {"Pt–As": 2.52, "Mg–Pt": 2.79}, "neighbours": {"Mg": "12 Pt (4 at 2.79 and 8 at 2.80 Å) [cuboctahedron]", "Pt1": "4 Mg at 2.79 Å and 8 Pt at 2.80 Å [cuboctahedron]", "Pt2": "2 As at 2.52 Å (103° apart), 7 Pt (4 at 2.79, 2 at 2.80 and 1 at 3.15 Å) and 2 Mg at 2.80 Å", "As": "8 Pt at 2.52 Å [AsPt₈ cube]"}, "shortest_distances_of_other_pairs_Å": {"Mg–Mg": 3.95}, "lowest_mixture_of_other_formulas": [{"formula": "Mg2Pt8As", "space_group": "P4/mmm", "share_of_atoms": 0.604, "formation_energy_eV_per_atom": -0.556, "structure_is_by_analogy": true}, {"formula": "MgPt7", "space_group": "Fm-3m", "share_of_atoms": 0.264, "formation_energy_eV_per_atom": -0.348, "structure_is_from": "the Materials Project"}, {"formula": "PtAs2", "space_group": "Pa-3", "share_of_atoms": 0.132, "formation_energy_eV_per_atom": -0.592, "structure_is_from": "the Materials Project"}], "energy_above_that_mixture_meV_per_atom": -24}, "notes_on_the_results": {"notes": ["The relaxed crystal is itself among the listed phases, one from the Materials Project, and the Materials Project or the COD lists a sample in its space group.", "No lower state came from starting with parallel spins."]}, "run_times": {"relaxation_and_ground_state": ["Our DFT code, r²SCAN single point, 5 runs (7 atoms): from 3 s (294 k-points, light settings) to 13 s (294 k-points, spin-polarised, light settings) on 4 vCPUs (AMD EPYC), summing to 40 s.", "Our DFT code, r²SCAN relaxation (7 atoms, 384 k-points, 5 steps): 49 s on 4 vCPUs (AMD EPYC).", "Our DFT code, r²SCAN single point with band energies (7 atoms, 384 k-points, bands at 205 k-points): 12 s on 4 vCPUs (AMD EPYC).", "Our DFT code, r²SCAN single point with density of states (7 atoms, 216 k-points, 1,728-point k-mesh for the density of states): 8 s on 4 vCPUs (AMD EPYC).", "Our DFT code, r²SCAN+SOC single point with density of states (7 atoms, 216 k-points, 1,728-point k-mesh for the density of states): 26 s on 16 vCPUs (AMD EPYC).", "Together these used 14 vCPU-minutes."]}}